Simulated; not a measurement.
{"material": "amorphous SiO₂/largely crystalline HfO₂ with an oxide layer of 50% Ce and 50% Gd, at 10.9×10¹⁴ cations/cm²", "family": "thinner and thicker dipole layers between amorphous silica and largely crystalline hafnia", "design": {"dopant": "Ce", "codopant": "Gd", "share": 50, "cations": 12}, "added_cations_1e14_per_cm2": {"Ce": 5.44, "Gd": 5.44}, "method": "Learned potentials made this structure. NEP89 quenched the two films, and PET-MAD relaxed them, and then, with every mass set to 25 u, melted the middle of the stack at 5000 K, held it at 3200 K for 4.5 ps, cooled it to 1400 K in 9 ps and then to 100 K, and relaxed it. r²SCAN in VASP at 420 eV (PAW, Γ point, dipole correction) then relaxed it for up to 12 steps, towards 0.12 eV/Å. Atoms tagged 0 stayed where the potentials put them, and those tagged 2 moved as one body. A threshold shift is the vacuum step of a blank, which is the same stack with a layer of HfO₂, less this stack's. The learned potential is poor for open 4f shells, so it melted Y in place of Gd, and only the DFT relaxation tells the two apart. There Gd is trivalent, with its 4f electrons held in the core, so their levels are left out of the gap. Our DFT code has no PAW file of Eu, Gd or Yb with 4f in the core, so VASP calculated these cells. The undoped ones are our DFT code's. The blank's layer has as many cations as this one. What HSE06 adds to the blank is taken from a blank with eight. No cell was tested for whether bonds still join the silica to the hafnia.", "check_against_measurements": "At this dose the method failed its check. With La, Al and Y, mean shifts from the blank were 0.37 V off, where predicting no shift gives 0.29, though the three came out in the measured order. From the stack with no layer, which wasn't the check's zero, they were 0.20 V off. The measured values were interpolated or scaled from other doses, and the other elements and quantities are unchecked at this one. No measured shift was compared for Ce. Measured with Gd alone, in other stacks: about −0.35 V from a cap of unknown dose, though +0.11 V without the gate's silicon overlayer (Caraveo-Frescas et al., Applied Physics Letters, 2012).", "limits": "There is no silicon channel, gate metal or fixed charge, and the layer was put at the interface by hand. The potentials have no explicit long-range electrostatics. PET-MAD's energies favour large dipoles more than r²SCAN's do, so it probably exaggerates differences between layers. The slab's free faces can set its gap. The melt's height is fixed by an assumed volume for each oxide, which the added thickness mostly repeats.", "note": "This is one small glass. Its step scatters from glass to glass by 0.6 to 1.2 V, depending on the layer, so only the mean of many is a prediction. A state's shares are of its weight inside VASP's PAW spheres, and another division would give other shares.", "zero_of_the_shifts": "The blank only adds HfO₂ to HfO₂, which should shift nothing, yet its vacuum step lies 0.41 ± 0.05 V from that of the stack with no layer, for an unknown cause. So the zero of these shifts is unsure by about that much, and those from the blank were mostly more negative than the measured ones.", "threshold_shift_of_all_cells_V": {"mean": -0.702, "standard_error": 0.07, "cells": 125, "mean_from_the_stack_with_no_layer": -0.285}, "r2SCAN": {"vacuum_step_hafnia_less_silica_eV": -2.196, "slab_gap_eV": 1.029, "highest_filled_state_shares": {"O": 0.95, "Si": 0.0, "Hf": 0.0, "Gd": 0.02, "Ce": 0.02}, "lowest_empty_state_shares": {"O": 0.01, "Si": 0.0, "Hf": 0.0, "Gd": 0.0, "Ce": 0.99}, "threshold_shift_V": 0.386, "largest_force_left_eV_per_angstrom": 0.313, "dopants": {"Ce": {"effective_coordination_number": 4.81, "oxygen_bond_angstrom": 2.221, "share_of_its_oxygens_on_Si": 0.3, "share_of_its_oxygens_on_Hf": 0.56}, "Gd": {"effective_coordination_number": 6.06, "oxygen_bond_angstrom": 2.308, "share_of_its_oxygens_on_Si": 0.39, "share_of_its_oxygens_on_Hf": 0.58}}, "Si_O_Si_bridges": 40, "oxygens_on_one_Si": 16, "O_O_bonds": 0}, "structure_from_the_learned_potentials": {"cell_angstrom": [10.5, 10.5, 31.0], "elements": "O Si Si Si O O O Si O O O Si Si O Si O Si Si Si O Si O O Si O O O Si Si O O O O O Si O O Si O O Si O O O O Si O O Si O O O O Si O Si O O O Si Si O O Si O O O O O O O O Hf O O Hf O O O O Hf O O Hf Hf O Hf O O O Hf O Hf O O O O O Hf O Hf O O O Hf O O Hf O O Hf Hf O O Hf O O O O Hf Hf O O O O Hf O Hf O O Hf O O O Hf O O O Hf O Hf O O Hf O Gd O O Gd Ce O O O O Ce Ce O O O O O Ce O O Gd O Ce O O O O O Gd Ce Gd Gd O", "tags": "111000111110010001101110010110011100010110000011001010110000011100100001212122111212211222111112212121112212111121222211221111222212112222221121111111111111111111111111111111111", "positions_angstrom": [[6.469, 3.958, 14.298], [5.495, 2.695, 13.857], [6.497, 7.23, 9.329], [1.159, 3.825, 6.107], [6.919, 7.622, 6.122], [6.469, 1.469, 6.344], [9.991, 4.282, 10.08], [9.169, 3.55, 11.309], [2.375, 3.726, 11.843], [1.537, 3.744, 14.351], [5.372, 8.016, 10.178], [8.874, 3.632, 6.432], [10.361, 4.846, 8.607], [3.954, 4.287, 17.5], [3.841, 4.795, 5.91], [1.033, 4.197, 7.693], [7.846, 0.888, 7.021], [8.292, 0.841, 10.169], [3.675, 2.983, 11.266], [4.77, 3.497, 5.511], [7.964, 4.564, 13.918], [9.922, 0.754, 10.233], [2.983, 7.332, 11.362], [8.081, 8.376, 7.006], [1.217, 0.791, 8.343], [8.18, 6.027, 14.557], [1.856, 8.238, 7.524], [10.04, 7.865, 16.992], [0.559, 10.42, 9.526], [8.982, 2.022, 6.725], [10.392, 9.069, 8.976], [4.488, 2.627, 15.144], [4.134, 9.707, 11.468], [5.255, 7.709, 12.79], [2.26, 1.358, 7.241], [3.602, 4.779, 7.51], [3.718, 9.927, 8.734], [1.14, 4.081, 12.812], [2.317, 4.683, 5.318], [8.17, 2.385, 10.752], [7.059, 0.183, 14.654], [7.567, 8.204, 8.565], [1.594, 2.268, 6.092], [10.159, 4.002, 5.48], [4.715, 6.122, 5.589], [6.066, 3.047, 6.394], [6.441, 1.388, 13.747], [4.775, 2.941, 12.446], [0.318, 7.854, 8.0], [0.245, 6.421, 8.773], [1.749, 10.016, 10.555], [8.157, 9.908, 6.465], [8.498, 0.54, 15.299], [4.162, 3.597, 8.452], [10.417, 3.136, 12.281], [4.395, 8.07, 11.471], [7.372, 3.883, 5.87], [3.384, 2.216, 8.053], [7.768, 0.681, 8.607], [3.17, 9.232, 7.357], [5.41, 7.195, 6.599], [4.148, 3.905, 10.017], [7.402, 6.579, 10.488], [3.323, 10.428, 10.288], [5.585, 6.609, 8.114], [2.811, 0.039, 6.464], [3.441, 1.507, 10.64], [9.612, 7.793, 6.879], [8.996, 4.578, 7.755], [4.389, 8.449, 6.667], [5.712, 3.369, 7.966], [0.725, 8.452, 17.934], [4.312, 10.384, 25.253], [3.428, 9.239, 16.859], [5.784, 10.385, 23.868], [6.014, 8.566, 20.287], [3.019, 8.641, 25.626], [8.304, 6.883, 23.674], [9.662, 1.215, 17.863], [7.246, 8.669, 21.97], [0.576, 5.143, 20.368], [8.307, 3.384, 23.675], [10.047, 6.863, 20.012], [4.312, 3.384, 25.256], [6.896, 5.137, 24.16], [1.929, 8.47, 21.843], [6.062, 1.519, 20.3], [5.779, 6.885, 23.866], [0.213, 1.634, 25.676], [0.212, 8.635, 25.679], [9.652, 2.123, 16.007], [1.888, 3.573, 19.91], [8.525, 3.408, 21.501], [0.359, 3.598, 16.826], [1.881, 5.18, 22.011], [3.058, 10.385, 23.668], [5.46, 8.633, 25.682], [9.756, 3.667, 19.829], [9.564, 3.384, 25.257], [4.396, 1.964, 21.219], [1.645, 5.139, 24.154], [1.899, 1.664, 21.993], [9.698, 5.123, 21.882], [4.753, 6.897, 19.721], [1.649, 1.636, 24.153], [0.528, 6.888, 23.863], [4.553, 8.404, 21.73], [6.899, 1.634, 24.162], [4.858, 10.255, 19.99], [7.162, 1.607, 22.034], [8.669, 6.934, 21.598], [0.745, 8.545, 20.116], [5.784, 3.385, 23.869], [7.156, 5.177, 21.953], [1.648, 8.637, 24.152], [0.533, 10.386, 23.863], [0.21, 5.136, 25.679], [5.457, 5.136, 25.682], [2.605, 8.838, 14.14], [3.004, 3.345, 21.567], [9.562, 6.885, 25.256], [8.31, 10.378, 23.676], [6.273, 8.73, 18.215], [9.634, 1.712, 21.497], [7.339, 6.922, 20.026], [8.741, 10.374, 21.56], [3.056, 3.387, 23.672], [9.566, 10.382, 25.255], [8.27, 5.137, 25.63], [8.273, 1.637, 25.631], [3.775, 0.096, 18.239], [3.016, 5.141, 25.625], [2.499, 1.513, 17.791], [2.098, 6.685, 19.794], [6.897, 8.635, 24.159], [3.052, 6.894, 23.67], [0.531, 3.387, 23.864], [3.02, 1.638, 25.625], [4.309, 6.886, 25.254], [5.46, 1.634, 25.682], [3.348, 6.821, 21.435], [7.423, 10.453, 19.967], [8.27, 8.634, 25.632], [6.079, 5.281, 20.189], [0.74, 5.656, 13.033], [7.578, 0.118, 17.591], [8.692, 8.773, 17.126], [7.648, 10.173, 11.058], [4.78, 8.667, 14.736], [3.397, 6.528, 17.593], [6.027, 10.378, 15.899], [10.145, 10.23, 20.008], [9.79, 8.614, 21.792], [2.277, 10.063, 19.578], [5.865, 3.366, 16.986], [7.77, 8.188, 12.036], [6.448, 5.234, 18.132], [5.125, 7.017, 16.182], [0.897, 1.24, 15.51], [7.631, 2.455, 16.871], [9.438, 6.364, 17.18], [0.463, 1.707, 19.484], [8.228, 4.461, 12.305], [9.088, 3.662, 14.723], [3.286, 10.34, 21.535], [9.726, 8.278, 12.25], [2.346, 3.096, 16.215], [2.022, 5.81, 16.385], [5.475, 1.463, 18.273], [7.001, 9.264, 13.902], [6.908, 3.358, 20.049], [4.39, 4.936, 21.299], [10.454, 5.463, 15.341], [7.137, 7.052, 17.153], [1.342, 7.763, 12.62], [1.519, 9.648, 15.794], [0.17, 7.893, 15.474]]}, "structure_after_r2SCAN": {"cell_angstrom": [10.5, 10.5, 31.0], "elements": "O Si Si Si O O O Si O O O Si Si O Si O Si Si Si O Si O O Si O O O Si Si O O O O O Si O O Si O O Si O O O O Si O O Si O O O O Si O Si O O O Si Si O O Si O O O O O O O O Hf O O Hf O O O O Hf O O Hf Hf O Hf O O O Hf O Hf O O O O O Hf O Hf O O O Hf O O Hf O O Hf Hf O O Hf O O O O Hf Hf O O O O Hf O Hf O O Hf O O O Hf O O O Hf O Hf O O Hf O Gd O O Gd Ce O O O O Ce Ce O O O O O Ce O O Gd O Ce O O O O O Gd Ce Gd Gd O", "tags": "111000111110010001101110010110011100010110000011001010110000011100100001212122111212211222111112212121112212111121222211221111222212112222221121111111111111111111111111111111111", "positions_angstrom": [[6.625, 3.586, 14.31], [5.613, 2.424, 13.717], [6.546, 7.147, 9.278], [1.159, 3.825, 6.107], [6.919, 7.622, 6.122], [6.469, 1.469, 6.344], [10.019, 4.276, 10.091], [9.21, 3.498, 11.286], [2.445, 3.483, 11.803], [1.609, 3.355, 14.279], [5.506, 7.975, 10.192], [8.874, 3.632, 6.432], [10.361, 4.846, 8.607], [4.089, 3.645, 17.368], [3.841, 4.795, 5.91], [1.033, 4.197, 7.693], [7.846, 0.888, 7.021], [8.305, 0.854, 10.145], [3.802, 2.879, 11.214], [4.77, 3.497, 5.511], [8.078, 4.285, 13.985], [9.931, 0.77, 10.216], [2.966, 7.199, 11.171], [8.081, 8.376, 7.006], [1.217, 0.791, 8.343], [8.159, 5.673, 14.8], [1.856, 8.238, 7.524], [10.143, 7.49, 16.82], [0.576, 10.421, 9.529], [8.982, 2.022, 6.725], [10.392, 9.069, 8.976], [4.581, 2.265, 14.966], [4.126, 9.527, 11.469], [5.194, 7.335, 12.656], [2.26, 1.358, 7.241], [3.602, 4.779, 7.51], [3.718, 9.927, 8.734], [1.21, 3.79, 12.763], [2.317, 4.683, 5.318], [8.152, 2.39, 10.736], [7.075, -0.131, 14.465], [7.567, 8.204, 8.565], [1.594, 2.268, 6.092], [10.159, 4.002, 5.48], [4.715, 6.122, 5.589], [6.066, 3.047, 6.394], [6.491, 1.083, 13.548], [4.947, 2.901, 12.354], [0.318, 7.854, 8.0], [0.245, 6.421, 8.773], [1.77, 10.043, 10.561], [8.157, 9.908, 6.465], [8.527, 0.228, 15.098], [4.162, 3.597, 8.452], [10.447, 2.937, 12.196], [4.394, 7.89, 11.377], [7.372, 3.883, 5.87], [3.384, 2.216, 8.053], [7.768, 0.681, 8.607], [3.17, 9.232, 7.357], [5.41, 7.195, 6.599], [4.181, 3.888, 10.016], [7.473, 6.395, 10.343], [3.366, 10.339, 10.303], [5.585, 6.609, 8.114], [2.811, 0.039, 6.464], [3.648, 1.393, 10.632], [9.612, 7.793, 6.879], [8.996, 4.578, 7.755], [4.389, 8.449, 6.667], [5.712, 3.369, 7.966], [0.732, 8.166, 17.798], [4.566, 9.927, 25.009], [3.654, 8.304, 16.763], [6.038, 9.928, 23.624], [6.245, 8.097, 20.109], [3.273, 8.185, 25.381], [8.558, 6.427, 23.43], [9.871, 0.662, 17.629], [7.507, 8.216, 21.749], [0.799, 4.713, 20.146], [8.561, 2.928, 23.431], [10.294, 6.425, 19.82], [4.566, 2.928, 25.012], [7.15, 4.681, 23.916], [2.165, 7.996, 21.638], [6.315, 1.059, 20.122], [6.033, 6.429, 23.622], [0.467, 1.177, 25.432], [0.466, 8.179, 25.434], [9.782, 1.725, 15.842], [2.078, 3.103, 19.669], [8.728, 3.0, 21.282], [0.566, 3.033, 16.811], [2.102, 4.724, 21.775], [3.312, 9.929, 23.423], [5.714, 8.177, 25.437], [9.922, 3.283, 19.583], [9.818, 2.928, 25.012], [4.625, 1.585, 20.948], [1.899, 4.682, 23.91], [2.123, 1.234, 21.763], [9.927, 4.679, 21.653], [4.975, 6.442, 19.548], [1.903, 1.18, 23.909], [0.782, 6.431, 23.619], [4.805, 7.923, 21.529], [7.153, 1.178, 23.917], [5.197, 9.834, 19.902], [7.41, 1.149, 21.822], [8.905, 6.5, 21.359], [1.011, 8.096, 19.892], [6.038, 2.929, 23.625], [7.392, 4.749, 21.737], [1.902, 8.18, 23.908], [0.787, 9.93, 23.618], [0.464, 4.679, 25.435], [5.711, 4.679, 25.438], [2.74, 8.554, 14.098], [3.211, 2.896, 21.334], [9.816, 6.429, 25.012], [8.564, 9.922, 23.431], [6.2, 8.396, 18.012], [9.831, 1.335, 21.232], [7.559, 6.472, 19.785], [9.023, 9.938, 21.348], [3.31, 2.93, 23.428], [9.821, 9.926, 25.011], [8.524, 4.681, 25.385], [8.527, 1.18, 25.386], [4.31, -0.742, 17.963], [3.27, 4.684, 25.381], [3.012, 0.509, 17.104], [2.325, 6.209, 19.566], [7.151, 8.178, 23.915], [3.306, 6.438, 23.426], [0.785, 2.931, 23.619], [3.274, 1.181, 25.38], [4.563, 6.43, 25.01], [5.714, 1.178, 25.438], [3.565, 6.376, 21.224], [7.753, 10.001, 19.757], [8.524, 8.178, 25.388], [6.292, 4.833, 20.004], [0.858, 5.365, 13.04], [7.726, -0.287, 17.397], [8.73, 8.304, 16.838], [7.684, 10.183, 11.044], [4.889, 8.211, 14.589], [3.745, 5.999, 17.472], [6.042, 10.081, 15.729], [10.6, 9.879, 19.94], [10.024, 8.168, 21.539], [2.748, 9.293, 19.241], [6.009, 2.842, 16.855], [7.878, 8.126, 11.752], [6.474, 4.791, 17.943], [5.403, 6.434, 15.939], [0.985, 0.844, 15.301], [7.878, 2.092, 16.812], [9.642, 5.974, 17.132], [0.552, 1.384, 19.241], [8.351, 4.397, 12.385], [9.243, 3.362, 14.69], [3.49, 9.911, 21.264], [9.828, 8.081, 12.092], [2.529, 2.469, 16.034], [2.268, 5.348, 16.335], [5.776, 0.946, 18.11], [7.026, 8.955, 13.71], [7.11, 2.929, 19.855], [4.596, 4.484, 21.068], [10.77, 5.051, 15.35], [7.326, 6.518, 16.876], [1.39, 7.518, 12.598], [1.758, 9.314, 15.865], [0.351, 7.489, 15.351]]}, "run_times": ["melt and quench of 2 cells with the learned potential PET-MAD, 64 runs (177 atoms): 2,506 to 5,642 s each on 4 vCPUs (AMD EPYC, Intel Xeon).", "r²SCAN relaxation in VASP, 128 runs (177 atoms): 2,319 to 20,330 s each on 16 vCPUs (AMD EPYC, Intel Xeon).", "HSE06 single point in VASP, 4 runs (177 atoms): 1,984 to 5,320 s each on 16 vCPUs (AMD EPYC)."]}